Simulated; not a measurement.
{"what": "the O 1s, Al 2p and Ta 4f XPS lines at a defect", "defect": "interstitial O", "place": "2.0 Å from the electrode's outer plane at interface 2", "stack": "amorphous Al₂O₃ between TaN(001) electrodes with 4.8 more O per nm²", "series": ["XPS lines: Interstitial O, in a stack of amorphous Al₂O₃ between TaN(001) electrodes with 4.8 more O per nm², by its depth", "XPS lines: Interstitial O at the interface, for amorphous Al₂O₃ between electrodes, by the electrode"], "model": "The clean cell has 327 atoms and an area of 126 Å², with sides of 11.2 and 11.2 Å. It repeats the electrode and the oxide with no vacuum, so it's a shorted capacitor with two interfaces, whose outer planes of metal are 19.5 Å apart. The electrode is 5 atomic planes of stoichiometric rock-salt TaN(001). It has r²SCAN's lattice. The oxide has 6 O atoms beyond its formula for each interface. So thin a glass lies partly in layers along the electrodes. In r²SCAN this glass's bands lie about 0.4 eV higher in its middle than near its faces, which a charged defect feels. The learned potential PET-MAD melted the oxide and cooled it over 19 ps to its bulk's density, with springs that kept the electrode whole and the layers from mixing. r²SCAN took the lowest of 3 such stacks, tried 28 local disturbances on it (none of the last round lowered it by over 0.06 eV), and relaxed its atoms and period. It is one model, and a real interface has many structures. A barrier comes from a straight line through the oxide's inner potentials, extended towards the metal, though in a glass they can bend. ", "method": "XPS binding energies by ΔSCF in VASP 6.6.1, with plane waves to 420 eV and PAW potentials, in the meta-GGA r²SCAN, the meta-GGA LAK and the GGA PBEsol, each self-consistent. A binding energy is the total energy with one core electron taken from one atom, less the ground state's, with the atoms held. The valence electrons relax about the hole. The hole is spherical and has no spin, and the other core electrons are frozen, so there are no multiplets, spin–orbit splittings, satellites or widths. The structures were relaxed beforehand in our DFT code's r²SCAN. The runs have the one k-point (¼, ¼, 0), 0.2 eV of Gaussian smearing and no spin. The electron goes to the Fermi level, so the cell stays neutral. The hole's periodic images are removed by this study's own model of a Gaussian charge between grounded plates, with the oxide's calculated optical permittivity. The metal's electrons screen the hole, partly on its own atom, whose gain is counted in the bands within about 1 eV of the Fermi level. Holes are made only in the metal and within about 5.5 Å of it, since in so small a cell a further one and its images can pull the oxide's conduction band down to the Fermi level. The defect has the lowest form that a search found near its site, from starts that were built by rule or proposed by learned potentials. It's named as it was built, and its bonds show what it became. Only a few of the added and near atoms have a hole. Most near ones were picked for a bond to an added atom or for the largest change of their potential in our DFT code, so they aren't typical. The Fermi level sets its charge. Its own images are removed by that model too, with the static permittivity and a charge that is fitted to the far atoms' levels. The PAW files are Al_GW, N, O and Ta_sv_GW. Where mixing didn't settle, a run went on by direct minimisation, and any error from FEXCP is that first try's.", "known_errors": "Against measurements, this study's HSE06 values (r²SCAN's at metals) were off on average by 0.32 eV (28.4%) in 55 shifts of atoms at interfaces or defects (with the right sign in 50 of the 51 of 0.3 eV or more), 0.33 eV (12.1%) in 16 shifts between layers (with the right sign in 16 of the 16 of 0.3 eV or more) and 0.42 eV (42% of a typical shift of 1 eV) in 38 lines counted from another element's or from a metal's Fermi level. Our marks are 25% with nine right signs in ten for each of the first two groups, and 0.5 eV for the third. By those, the first misses. Without GeO₂'s values, whose miss led us to change Ge's PAW file, the first group was 0.29 eV (26.6%) off, and the first misses. 49 more measured values have no calculated one. A measured peak's assignment to a bonding is itself often inferred, and some were measured on another shell, as Ga's and Ge's 3d. Of the shifts in the first two groups, O's 12 were 0.50 eV (32.1%) off. As a test of the frozen core, HSE06's shifts between gas molecules were set against all-electron ΔSCF in PySCF: O 1s was, on average over 15 shifts, 0.02 eV (1%) off; Al 2p was, on average over 2 shifts, 0.15 eV (12%) off; Ta 4f was, in one shift, 0.02 eV (1%) too small. The oxide's binding energies include this model's interface dipole, and are probably too high: against 18 measurements, such stacks' barriers for electrons in our DFT code's HSE06 were 0.8 eV off on average (25%) with oxidised interfaces and 1.3 eV (42%) with stoichiometric ones, mostly too low. In r²SCAN, in two stacks on Ru, a 4 × 4 mesh of k-points lowered the metal's line by 0.12 to 0.13 eV, which can be most of a metal atom's shift, and six of the oxide's by up to 0.06 eV (6% of a shift of 1 eV). In four stacks, twice the area moved eight of the oxide's lines by −0.07 to +0.12 eV. It raised most those whose hole draws part of an electron into the oxide, as happens where the barrier is low. ", "notes": ["With the defect, O193 lies 2.6 Å from its own site in the clean stack; the added O328 has taken the site of O193; 6 bonds beyond the defect's own atoms have formed or broken, so the changes include a rearrangement of the stack.", "In r²SCAN this glass's bands lie about 0.4 eV higher in its middle than near its faces, which a charged defect feels. "], "conventions": "A shift is positive where the binding energy is higher, and counts from a layer's mean line in the clean stack: O 1s and Al 2p from that of the amorphous Al₂O₃ and Ta 4f from that of the electrode. A mean line is that of the layer's regular inner atoms, with their mean initial state and the mean screening of up to three of them. In the oxide they are those 3 to 5.5 Å from the metal, which screens them more than it would a thick film, and so unevenly that this zero is uncertain by a few tenths of an eV. A shift's initial-state part is that of the core's Kohn–Sham level in the ground state, and its final-state part is the rest, which comes from how the hole is screened. Each binding energy is calculated as a difference from the same line in a gas, and put on an absolute scale by the measured O 1s at 539.9 eV in H₂O (as given in Huang, J. Chem. Theory Comput., 20, 7990, 2024) and Al 2p at 79.33 eV in Al(C₅H₇O₂)₃ (as given in Schaaf, Lawrence Berkeley Laboratory preprint LBL-4176, 1975, on an old scale that is probably about 0.2 eV low). A shift uses no measured value. Bader charges are our DFT code's, in r²SCAN, without the hole. Atoms keep their numbers in the clean stack. A depth counts from the plane that divides two layers, which an interface's own atoms can lie on either side of. Added atoms follow the last. A change is an atom's binding energy with the defect, less its own in the clean stack. Places in Å count from the defect's centre, with z across the layers.", "mean_lines_of_the_clean_stack": [{"line": "Ta 4f", "layer": "electrode", "inner_atoms": 13, "of_which_a_hole_counts_in_the_mean": 1, "shift_eV": "the zero", "Ta 4f binding energy from the Fermi level, less that of gaseous TaF₅ from the vacuum, eV": {"r²SCAN": -11.74, "LAK": -11.65, "PBEsol": -11.28}, "standard_deviation_of_their_initial_state_shifts_in_PBEsol_eV": 0.23}, {"line": "Al 2p", "layer": "amorphous Al₂O₃", "inner_atoms": 25, "of_which_a_hole_counts_in_the_mean": 3, "shift_eV": "the zero", "Al 2p binding energy from the Fermi level, eV": {"r²SCAN": 75.4, "LAK": 75.5, "PBEsol": 75.38}, "standard_deviation_of_their_initial_state_shifts_in_PBEsol_eV": 0.35, "part of the line that is screening by the other layers, in the continuum model, eV": -0.56}, {"line": "O 1s", "layer": "amorphous Al₂O₃", "inner_atoms": 34, "of_which_a_hole_counts_in_the_mean": 3, "shift_eV": "the zero", "O 1s binding energy from the Fermi level, eV": {"r²SCAN": 532.05, "LAK": 532.11, "PBEsol": 532.1}, "standard_deviation_of_their_initial_state_shifts_in_PBEsol_eV": 0.5, "part of the line that is screening by the other layers, in the continuum model, eV": -0.49}], "the_same_atoms_in_the_clean_stack": [{"atom": "Al201", "place": "3.9 Å into the amorphous Al₂O₃ from the electrode's outer plane at interface 2", "bonds_angstrom": {"O203": 1.771, "O276": 1.833, "O207": 1.852, "O193": 1.867, "O229": 1.974}, "bader_charge": 2.6, "Al 2p shift, eV": {"r²SCAN": -0.04, "LAK": -0.03, "PBEsol": -0.03}, "parts_of_PBEsol's_shift_eV": {"initial_state": -0.03, "final_state": 0.0}, "Al 2p binding energy from the Fermi level, eV": {"r²SCAN": 75.36, "LAK": 75.46, "PBEsol": 75.35}, "its_gain_of_electrons_with_the_hole_in_r²SCAN": 0.0}, {"atom": "Ta21", "place": "0.3 Å outside the electrode's outer plane at interface 2", "bonds_angstrom": {"O193": 1.79, "N10": 2.149, "N9": 2.202, "N18": 2.21, "N17": 2.217, "N39": 2.365}, "bader_charge": 2.5, "Ta 4f shift, eV": {"r²SCAN": 0.89, "LAK": 0.93, "PBEsol": 0.71}, "parts_of_PBEsol's_shift_eV": {"initial_state": 0.43, "final_state": 0.28}, "Ta 4f binding energy from the Fermi level, less that of gaseous TaF₅ from the vacuum, eV": {"r²SCAN": -10.85, "LAK": -10.72, "PBEsol": -10.57}}, {"atom": "O193", "place": "2.0 Å into the amorphous Al₂O₃ from the electrode's outer plane at interface 2", "bonds_angstrom": {"Ta21": 1.79, "Al201": 1.867}, "bond_angles_degrees": [172], "bader_charge": -1.24, "O 1s shift, eV": {"r²SCAN": -1.57, "LAK": -1.58, "PBEsol": -1.49}, "parts_of_PBEsol's_shift_eV": {"initial_state": 0.0, "final_state": -1.49}, "O 1s binding energy from the Fermi level, eV": {"r²SCAN": 530.48, "LAK": 530.53, "PBEsol": 530.61}, "its_gain_of_electrons_with_the_hole_in_r²SCAN": 0.0}], "with_the_defect": [{"place": "2.0 Å into the amorphous Al₂O₃ from the electrode's outer plane at interface 2", "new_bonds_angstrom": {"Ta21–O328": 1.77, "Al182–O193": 1.84, "O193–Al273": 1.77, "Al201–O328": 1.91, "Al209–O276": 1.89, "Al247–O276": 1.81}, "broken_bonds_angstrom": {"Ta21–O193": 4.1, "Al201–O276": 4.0}, "atoms_with_a_hole": [{"atom": "O328", "which": "added", "place": "2.0 Å into the amorphous Al₂O₃ from the electrode's outer plane at interface 2", "bonds_angstrom": {"Ta21": 1.769, "Al201": 1.909}, "bond_angles_degrees": [168], "bader_charge": -1.19, "O 1s shift, eV": {"r²SCAN": -1.64, "LAK": -1.66, "PBEsol": -1.55}, "parts_of_PBEsol's_shift_eV": {"initial_state": 0.0, "final_state": -1.55}, "O 1s binding energy from the Fermi level, eV": {"r²SCAN": 530.41, "LAK": 530.45, "PBEsol": 530.55}, "its_gain_of_electrons_with_the_hole_in_r²SCAN": 0.0}, {"atom": "Al201", "which": "bonded to the added O", "place": "3.8 Å into the amorphous Al₂O₃ from the electrode's outer plane at interface 2", "bonds_angstrom": {"O193": 1.75, "O203": 1.758, "O207": 1.865, "O328": 1.909, "O229": 1.987}, "bader_charge": 2.6, "Al 2p shift, eV": {"r²SCAN": -0.77, "LAK": -0.78, "PBEsol": -0.71}, "parts_of_PBEsol's_shift_eV": {"initial_state": -0.73, "final_state": 0.02}, "Al 2p binding energy from the Fermi level, eV": {"r²SCAN": 74.63, "LAK": 74.72, "PBEsol": 74.67}, "its_gain_of_electrons_with_the_hole_in_r²SCAN": 0.0, "change_eV": {"r²SCAN": -0.73, "LAK": -0.75, "PBEsol": -0.68}, "parts_of_PBEsol's_change_eV": {"initial_state": -0.7, "final_state": 0.02}}, {"atom": "Ta21", "which": "bonded to the added O", "place": "in the electrode's outer plane at interface 2", "bonds_angstrom": {"O328": 1.769, "N10": 2.118, "N18": 2.215, "N9": 2.217, "N17": 2.261, "N39": 2.381}, "bader_charge": 2.5, "Ta 4f shift, eV": {"r²SCAN": 0.81, "LAK": 0.84, "PBEsol": 0.65}, "parts_of_PBEsol's_shift_eV": {"initial_state": 0.33, "final_state": 0.32}, "Ta 4f binding energy from the Fermi level, less that of gaseous TaF₅ from the vacuum, eV": {"r²SCAN": -10.93, "LAK": -10.8, "PBEsol": -10.63}, "change_eV": {"r²SCAN": -0.08, "LAK": -0.09, "PBEsol": -0.07}, "parts_of_PBEsol's_change_eV": {"initial_state": -0.09, "final_state": 0.02}}, {"atom": "O193", "which": "2.8 Å from the defect's centre", "place": "3.6 Å into the amorphous Al₂O₃ from the electrode's outer plane at interface 2", "bonds_angstrom": {"Al201": 1.75, "Al273": 1.775, "Al182": 1.836}, "bond_angles_degrees": [101, 124, 132], "bader_charge": -1.71, "O 1s shift, eV": {"r²SCAN": -0.93, "LAK": -0.92, "PBEsol": -0.87}, "parts_of_PBEsol's_shift_eV": {"initial_state": -0.88, "final_state": 0.01}, "O 1s binding energy from the Fermi level, eV": {"r²SCAN": 531.12, "LAK": 531.19, "PBEsol": 531.23}, "its_gain_of_electrons_with_the_hole_in_r²SCAN": 0.0, "change_eV": {"r²SCAN": 0.64, "LAK": 0.66, "PBEsol": 0.62}, "parts_of_PBEsol's_change_eV": {"initial_state": -0.87, "final_state": 1.49}}], "near_atoms_angstrom": {"O328": [0.0, 0.0, 0.0], "Ta21": [0.04, 0.07, 1.77], "Al201": [0.09, -0.46, -1.85], "O207": [-1.77, -0.26, -1.76], "O203": [1.61, 0.42, -1.93], "O193": [0.73, -2.08, -1.66], "N10": [-0.45, 2.12, 1.99], "N18": [-2.11, -0.36, 2.1], "N17": [0.59, -2.1, 2.11], "O311": [-1.24, -2.78, 0.02], "Al177": [-2.14, 1.43, -1.64], "O300": [2.78, -1.28, -0.01], "N9": [2.19, 0.49, 2.1], "O166": [1.54, 2.69, 0.04], "O175": [-0.66, 2.27, -2.02], "Al266": [0.27, 3.34, -1.01], "Ta25": [-1.61, -2.57, 1.79]}, "PBEsol's initial-state changes of the near atoms' lines, with no hole, eV": {"Ta21 4f": -0.09, "Al201 2p": -0.7, "O207 1s": -0.31, "O203 1s": -0.66, "O193 1s": -0.87, "N10 1s": -0.18, "N18 1s": -0.07, "N17 1s": -0.03, "O311 1s": 0.1, "Al177 2p": -0.24, "O300 1s": -0.01, "N9 1s": 0.13, "O166 1s": 0.34, "O175 1s": -0.41, "Al266 2p": -0.46, "Ta25 4f": 0.07}}], "agreement_of_the_functionals_on_the_changes": {"margin": 0.1, "all methods": {"on_each_atom's_sign": {"agree": 2, "disagree": 0, "too_close_to_tell": 1}, "on_each_pair's_order": {"agree": 3, "disagree": 0}}, "LAK against r²SCAN": {"on_each_atom's_sign": {"agree": 2, "disagree": 0, "too_close_to_tell": 1}, "on_each_pair's_order": {"agree": 3, "disagree": 0}, "mean_difference": -0.00333, "mean_absolute_difference_as_percent_of_the_mean_size": 3.4, "mean_absolute_difference_in_changes_between_atoms_as_percent_of_their_mean_size": 2.9}, "PBEsol against r²SCAN": {"on_each_atom's_sign": {"agree": 2, "disagree": 0, "too_close_to_tell": 1}, "on_each_pair's_order": {"agree": 3, "disagree": 0}, "mean_difference": 0.0133, "mean_absolute_difference_as_percent_of_the_mean_size": 5.5, "mean_absolute_difference_in_changes_between_atoms_as_percent_of_their_mean_size": 5.1}}, "median minutes for one hole on 32 CPUs, with each functional starting from the last one's orbitals": {"PBEsol": 9.0, "r²SCAN": 6.6, "LAK": 5.8}, "run_times": ["single points of the ground state in VASP, in PBEsol, then r²SCAN, then LAK, 2 runs (327 to 328 atoms): 1,024 to 1,807 s each on 32 vCPUs (AMD EPYC, Intel Xeon).", "single points with a core hole in VASP, in PBEsol, then r²SCAN, then LAK, 14 runs (327 to 328 atoms): 838 to 3,979 s each on 32 vCPUs (AMD EPYC, Intel Xeon)."]}